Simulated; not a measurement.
{"formula": "Sr2Pt2Si", "space_group": "C2/c", "property": "optical response and colour of a metal", "method": {"name": "r²SCAN", "program": "dft", "known_error": "In our tests on 21 metals, its reflectance near 633 nm missed the measured one by 4 percentage points in the median, but by 19 to 28 in copper, TiN and AuAl₂, and in an earlier test by 38 in VN."}, "notes": ["The spectrum is that of independent particles, without local fields or spin–orbit coupling. The free electrons' damping isn't calculated, but taken as 0.1 eV. The transitions between bands are smeared by 0.1 eV, and their lifetimes, which would smooth peaks and dips, are left out.", "A reflectance is a flat surface's at normal incidence, and the colour is that of its mirror reflection in daylight. They and ε are means over polarisations. The film is free-standing and has that mean ε, and the sunlight is AM1.5G. The sphere is far smaller than the wavelength, and a value for a range is a mean over photon energy.", "The lowest plasmon is taken as the first energy at which ε₁ rises through zero with an ε₂ under 2, or under 5 if that zero is sharp. The strongest peak of energy loss can lie far higher. Over 8 eV ε₁ often grazes zero, so the plasmon can be many eV wide, and another zero could have counted. Its energy hasn't been tested against measurement."], "structure": {"cell": {"a": 9.819, "b": 5.995, "c": 7.976, "beta": 100.89}, "sites": [["Sr", "8f", 0.1539, 0.1202, 0.152], ["Pt", "8f", 0.1209, 0.3708, 0.5051], ["Si", "4e", 0, 0.5825, 0.25]], "relaxed_in": "r²SCAN", "starting_structure": "a calculated one from the Alexandria database"}, "values": {"unscreened_plasma_energy_of_free_electrons_eV": 2.84, "least_unscreened_plasma_energy_over_polarisations_eV": 1.53, "polarisation_of_plasmon_and_onset": "in the direction in which the crystal conducts best", "lowest_plasmon_eV": 12.31, "interband_onset_eV": null, "reflectance_percent": {"450 nm": 50, "550 nm": 53, "633 nm": 55, "650 nm": 56}, "permittivity_at_633_nm": {"ε1": 1.8, "ε2": 15}, "interband_ε2": {"0.5 eV": 37, "0.75 eV": 29, "1 eV": 23, "1.25 eV": 18, "1.5 eV": 13, "2 eV": 15, "3 eV": 8.2, "5 eV": 6.9}, "colour_CIELAB": {"L*": 78, "a*": 1, "b*": 4, "C*": 4}, "sunlight_absorbed_by_an_opaque_piece_percent": 48, "daylight_through_a_10_nm_film_percent": 32, "width_of_hyperbolic_range_eV": 0.1, "absorption_of_a_small_sphere_in_water_um2_per_um3": {"400 to 700 nm": 22, "700 to 1350 nm": 4.5}, "mean_interband_ε2_from_800_to_2500_nm": 23}, "ground_state": {"method": "r²SCAN", "program": "dft", "energy_above_hull_meV_per_atom": 62, "magnetic_order": "none"}, "notes_on_the_results": {"notes": ["The free electrons' plasma energy is 2.84 eV (4.4 along c, 1.6 perpendicular to the bc plane and 1.5 along b). The plasmon is given for light polarised in the direction in which the crystal conducts best. That polarisation's ε₁ first rises through zero at 3.59 eV, but with an ε₂ of 4.2 that is too damped to count as a plasmon. With such a loss a zero counts only if its width is under a fifth of its energy, and this one's width is 2.02 eV. The lowest zero that is sharp, or has little loss, is the plasmon at 12.31 eV.", "Up to 8 eV, the mean ε₂ of the transitions between bands has a local peak of 8.6 at 4.8 eV. For light polarised in the direction in which the crystal conducts best, the ε₂ of the transitions between bands is already over 1 at 0.3 eV, the lowest energy that is looked at, so no onset is given. A clear window, in which it stays under 1 just above the plasmon, is looked for only where the plasmon lies under 5 eV.", "At 633 nm, by axis, ε is −14 + 10i at 3° from c, 9.2 + 19i nearly perpendicular to the bc plane and 10 + 16i along b. Depending on the polarisation, the reflectance runs from 44 to 74%, a contrast of 30 points.", "The absorption of a small sphere of it in water has no strong, clear peak between 0.5 and 5 eV, but rises to 70 μm² per μm³ by 5 eV. The sphere's plasmon needs ε₁ near −3.5 and a small ε₂.", "From 1.70 eV to 1.80 eV the crystal is hyperbolic: ε₁ is negative for one polarisation and positive for another, and in both larger in size than ε₂. The loss matters least at 1.77 eV, where ε is −17 + 15i along c and 14 + 12i along b. Its lower end is set by the negative ε₁, and just beyond it ε is −17 + 17i along c. Its upper end is set by the positive ε₁, and just beyond it ε is 13 + 13i along b."]}, "run_times": {"this_property": ["r²SCAN single point with independent-particle optics (10 atoms, 288 k-points, 166 bands, k·p interpolation between the k-points): 82 s on 16 vCPUs (AMD EPYC)."]}}